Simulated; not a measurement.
{"formula": "NiSb3(PO4)6", "space_group": "R3", "property": "refractive index and optical absorption", "method": {"name": "r²SCAN+U by independent particles, moved to HSE06's gap, without excitons, local fields, phonons or spin–orbit coupling", "program": "dft", "known_error": "We have no test on magnets, and in our tests on 54 other crystals with direct gaps over 1.2 eV, it missed the refractive index measured below the gap by 3% on average."}, "notes": ["The onsets share the error of HSE06's gap. In our tests on 44 magnetic insulators of 3d metals, HSE06 missed the measured gap, mostly an edge of absorption, by 0.7 eV on average, and was usually too wide.", "Coordinates of k are in the reciprocal axes of the conventional cell.", "The remaining notes are on the crystal's structure and ground state.", "In our tests on oxides, the gap in r²SCAN with a U missed measured ones by 0.5 eV on average, and was about as often too wide as too narrow.", "r²SCAN+U can choose the wrong magnetic order, or give one to a crystal that really has none."], "caution": "Some of these results are doubtful; see the notes after them.", "structure": {"cell": {"a": 8.273, "c": 22.215}, "sites": [["Ni", "3a", 0, 0, 0.0037], ["Sb", "3a", 0, 0, 0.2138], ["Sb", "3a", 0, 0, 0.499], ["Sb", "3a", 0, 0, 0.708], ["P", "9b", 0.004, 0.2848, 0.104], ["P", "9b", 0.0025, 0.7127, 0.6079], ["O", "9b", 0.0835, 0.2213, 0.7583], ["O", "9b", 0, 0.8028, 0.5472], ["O", "9b", 0.0855, 0.2201, 0.0561], ["O", "9b", -0.0302, 0.8011, 0.268], ["O", "9b", 0.1429, 0.4613, 0.8325], ["O", "9b", 0.1976, 0.7532, 0.3236], ["O", "9b", 0.1968, 0.7566, 0.6222], ["O", "9b", 0.1306, 0.4974, 0.113]], "relaxed_in": "r²SCAN+U (U = 2.4 eV on Ni)", "starting_structure": "a calculated one from the Materials Project"}, "values": {"refractive_index_at_long_wavelengths": 1.7, "electronic_permittivity": 2.89, "refractive_index_at_589_nm": 1.77, "refractive_index_at_589_nm_by_polarisation": {"across c": 1.78, "along c": 1.74}, "birefringence_at_long_wavelengths": 0.019, "birefringence_at_589_nm": 0.039, "abbe_number": null, "onset_of_direct_absorption_at_1_per_μm_eV": 2.51, "onset_above_band_gap_eV": 0.02, "onset_of_direct_absorption_at_10_per_μm_eV": 2.73, "direct_absorption_at_589_nm_per_μm": 0, "efficiency_of_an_ideal_solar_cell_0.5_μm_thick_by_direct_absorption_percent": 10.8}, "ground_state": {"method": "r²SCAN+U", "program": "dft", "energy_above_hull_meV_per_atom": 13, "magnetic_order": "ferromagnetic", "kind_of_order_is_decided_in_this_method": false}, "notes_on_the_results": {"notes": ["Every transition is moved up by 1.43 eV, which makes the least direct gap 2.50 eV, as in HSE06. That is also its band gap, to within 0.02 eV.", "The transition across r²SCAN+U's least direct gap, at a point near k = (0, 0, 0.53), is forbidden or nearly so: its Kane energy 2|p|²/m is under 0.01 eV. No transition at that point up to 3.0 eV higher has a mean Kane energy of 1 eV.", "The polarisations' onsets lie close together: their spread, from where one reaches 1 per μm to where all do, is 0.05 eV.", "Up to 9 eV, the mean ε₂, smoothed by 0.1 eV, has peaks of 1.1 at 2.8 eV, 0.94 at 4.9 eV and 1.4 at 7.6 eV.", "The mean index rises by 0.1560 from 656 to 486 nm, for an Abbe number of 4.9, which doesn't count, since the crystal absorbs at or near those wavelengths.", "Sunlight (AM1.5G) offers 6.4 mA/cm² above the band gap of 2.49 eV, of which a film 500 nm thick on a mirror, with no reflection at its front, absorbs 5.4. With only the radiative loss of a perfect absorber with that gap, a film's efficiency would be 10.8%. That is as uncertain as the absorption near the edge.", "The shift exceeds the gap that it corrects, so the strength of the absorption near the edge is uncertain. Where that absorption is strong, the index is uncertain too, even at long wavelengths. In a magnet one shift for all transitions is crude, and those within an ion's own shell, which colour many such crystals, are missing. If p, d or f levels of Sb form a band edge, spin–orbit coupling mixes them, which can brighten a weak or forbidden transition, though not one that parity forbids.", "The remaining notes are on the crystal's structure and ground state.", "The crystal's relaxation moved far from the starting structure.", "The magnetic order is undecided, since the lowest states are too close to rank with confidence. The spins lie 8.3 Å or more apart and hardly couple, so they would be paramagnetic at all but the lowest temperatures."]}, "run_times": {"this_property": ["HSE06 single point with band energies (34 atoms, 16 k-points, bands at 4 k-points, spin-polarised): 1.9 min on 16 vCPUs (AMD EPYC).", "r²SCAN+U single point with independent-particle optics (34 atoms, 98 k-points, 222 bands, k·p interpolation between the k-points, spin-polarised): 1.8 min on 16 vCPUs (AMD EPYC).", "r²SCAN+U single point with independent-particle optics (34 atoms, 98 k-points, 1 k-point for the optics, 48 empty bands, spin-polarised): 2.0 min on 16 vCPUs (Intel Xeon).", "Together these used 90 vCPU-minutes."]}}